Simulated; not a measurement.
{"formula": "Fe7Ir", "space_group": "P4/mmm", "property": "relaxed structure and formation energy", "method": {"name": "r²SCAN", "program": "dft", "known_error": "On magnetic metals in our tests, it missed measured formation enthalpies by 0.08 eV per atom and volumes by 2% on average. Its competing phases and elements may have used one too. Put on one zero, their energies agreed within 0.13 meV per atom in nine of ten, but about one magnetic run in fifty ended in another state."}, "notes": ["A learned potential took the relaxation's first steps, and DFT finished it. No distortion of lower symmetry was looked for, except any that an order of spins or orbitals brings, so the crystal may be unstable against one.", "The values with spin–orbit coupling rest on a further run, with no atom moved and the spins started along c. All the others leave it out.", "The hull is built from a list of measured and predicted phases of these elements, in the same method. Most of those were relaxed by a learned potential and then loosely by DFT, which in a few left the potential's cell as it was.", "In our tests the cohesive energies of 22 transition metals missed by 0.4 eV per atom on average, and a compound carries its elements' errors in proportion.", "The states at the Fermi level are averaged over about 0.1 eV.", "A label such as Fe1 counts that element's sites, in the structure's order.", "The formation energy is relative to ferromagnetic bcc Fe and fcc Ir.", "r²SCAN puts the magnetic metals Cr, Fe and Co too low in energy beside many of their compounds, so one that has been made can seem unstable, most of all where that element is among its competing phases. In our tests, the formation energies of CoSb, Co₂P, Zr₂Co, HfCo₂, FeGe, FeSi and Cr₃Si lay about 0.1 to 0.2 eV per atom above measured ones, but those of Pt's alloys with Cr or Fe (CrPt₃, FePt, FePt₃ and Fe₃Pt) lay about as far below.", "The magnetic orders were compared without spin–orbit coupling, which is strong on Ir, and can change which is lowest.", "r²SCAN can give a metal moments that are too large, or that the real one lacks, and can choose the wrong order."], "structure": {"cell": {"a": 4.107, "c": 5.793}, "sites": [["Fe", "1a", 0, 0, 0], ["Fe", "1b", 0, 0, 0.5], ["Fe", "1c", 0.5, 0.5, 0], ["Fe", "4i", 0, 0.5, 0.2444], ["Ir", "1d", 0.5, 0.5, 0.5]], "relaxed_in": "r²SCAN", "before_relaxation": {"source": "a calculated one from the Open Quantum Materials Database", "space_group": "P4/mmm", "cell": {"a": 4.073, "c": 5.763}, "sites": [["Fe", "1a", 0, 0, 0], ["Fe", "1b", 0, 0, 0.5], ["Fe", "1c", 0.5, 0.5, 0], ["Fe", "4i", 0, 0.5, 0.2425], ["Ir", "1d", 0.5, 0.5, 0.5]]}}, "values": {"formation_energy_eV_per_atom": -0.092, "energy_above_hull_meV_per_atom": 0, "cohesive_energy_eV_per_atom": 5.06, "band_gap_eV": 0.0, "states_at_fermi_level_per_eV_per_atom": 0.63, "unenhanced_sommerfeld_coefficient_mJ_per_K2_per_mol_of_atoms": 1.5, "density_g_per_cm3": 9.91, "volume_Å3_per_atom": 12.22, "magnetic_order": "ferromagnetic", "kind_of_order_is_decided_in_this_method": true, "net_moment_μB_per_formula_unit": 19.86, "formation_energy_with_spin_orbit_eV_per_atom": -0.092, "band_gap_with_spin_orbit_eV": 0.0, "states_at_fermi_level_with_spin_orbit_per_eV_per_atom": 0.61, "dimensions_of_bonding": 3, "is_polar": false, "nearest_neighbours_Å": {"Fe–Fe": 2.49, "Fe–Ir": 2.53}, "neighbours": {"Fe1": "14 Fe (8 at 2.49 and 6 at 2.90 Å)", "Fe2": "10 Fe (8 at 2.53 and 2 at 2.90 Å) and 4 Ir at 2.90 Å", "Fe3": "12 Fe (8 at 2.49 and 4 at 2.90 Å) and 2 Ir at 2.90 Å", "Fe4": "12 Fe at 2.49 to 2.96 Å and 2 Ir at 2.53 Å", "Ir": "14 Fe (8 at 2.53 and 6 at 2.90 Å)"}, "lowest_mixture_of_other_formulas": [{"formula": "Fe15Ir", "space_group": "Pm-3m", "share_of_atoms": 0.5, "formation_energy_eV_per_atom": -0.048, "structure_is_by_analogy": true}, {"formula": "Fe13Ir3", "space_group": "P4/mmm", "share_of_atoms": 0.5, "formation_energy_eV_per_atom": -0.133, "structure_is_by_analogy": true}], "energy_above_that_mixture_meV_per_atom": -1}, "notes_on_the_results": {"notes": ["Another structure of this formula, one built by analogy with a form of Fe₇Co, in space group Im-3m, lies 4 meV per atom below the crystal, which counts as a tie, and has nearly the same volume."]}, "run_times": {"relaxation_and_ground_state": ["The learned potential PET-OMat, first guess at the structure, which DFT may not use (8 atoms): 11 s on 4 vCPUs (Intel Xeon).", "r²SCAN single point, 13 runs: from 8 s (8 atoms, 96 k-points, spin-polarised) to 29 s (16 atoms, 256 k-points, spin-polarised, light settings) on 4 vCPUs (AMD EPYC), summing to 3.4 min.", "r²SCAN single point, 8 runs (16 atoms, spin-polarised): from 12 s (250 k-points, light settings) to 27 s (245 k-points, light settings) on 16 vCPUs (AMD EPYC), summing to 2.4 min.", "r²SCAN relaxation, 4 runs (spin-polarised): from 10 s (8 atoms, 392 k-points, 6 steps) to 25 s (16 atoms, 196 k-points, 7 steps) on 16 vCPUs (AMD EPYC), summing to 66 s.", "r²SCAN single point, 4 runs (8 atoms, 490 k-points, spin-polarised, light settings): 30 to 77 s each on 4 vCPUs (AMD EPYC), summing to 3.3 min.", "r²SCAN single point (8 atoms, 490 k-points, spin-polarised, light settings): 1.9 min on 16 vCPUs (AMD EPYC).", "r²SCAN single point with band energies (8 atoms, 864 k-points, bands at 205 k-points, spin-polarised): 15 s on 16 vCPUs (AMD EPYC).", "r²SCAN single point with density of states (8 atoms, 245 k-points, 1,960-point k-mesh for the density of states, spin-polarised): 12 s on 16 vCPUs (AMD EPYC).", "r²SCAN+SOC single point with density of states (8 atoms, 245 k-points, 1,960-point k-mesh for the density of states): 72 s on 16 vCPUs (AMD EPYC).", "Together these used 2.3 vCPU-hours."]}}